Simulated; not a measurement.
{"formula": "Pt9Ga2Sn", "space_group": "P4/mmm", "property": "Mössbauer parameters", "of": {"nucleus": "119Sn"}, "method": {"name": "r²SCAN", "program": "dft", "known_error": "In our tests its isomer shifts missed 27 measured ones by 0.12 mm/s on average, and its splittings were typically a quarter off, and too large for tin(II)."}, "notes": ["The parameters are for atoms at rest. Velocities are for the γ ray of 23.87 keV. The splitting has the sign of eQVzz, for the excited level's tabulated quadrupole moment Q of −132 mb (Stone, IAEA, INDC(NDS)-0833, 2021).", "The isomer shift is against CaSnO₃ or SnO₂, from the density at the nucleus by a straight line that is fitted to the measured shifts of 27 sites. How well it ranks similar crystals hasn't been tested.", "Spin–orbit coupling is left out, which can move the gradients at and beside Pt and Sn. In our tests it moved some heavy elements' by next to nothing, and Bi's in Bi₂Se₃ by over half."], "structure": {"cell": {"a": 3.948, "c": 11.841}, "sites": [["Pt", "1a", 0, 0, 0], ["Pt", "2e", 0, 0.5, 0.5], ["Pt", "2g", 0, 0, 0.337], ["Pt", "4i", 0, 0.5, 0.1748], ["Ga", "2h", 0.5, 0.5, 0.3384], ["Sn", "1c", 0.5, 0.5, 0]], "relaxed_in": "r²SCAN", "starting_structure": "a calculated one from the Alexandria database"}, "values": {"sites": {"Sn": {"isomer_shift_mm_per_s": 1.49, "quadrupole_splitting_mm_per_s": -0.21, "Vzz_1e21_V_per_m2": 2.57, "asymmetry": 0, "Vzz_axis": "along c"}}}, "ground_state": {"method": "r²SCAN", "program": "dft", "energy_above_hull_meV_per_atom": 8, "magnetic_order": "none"}, "notes_on_the_results": {"notes": ["By Löwdin's projections, Sn's valence shell holds 1.46 s and 2.57 p electrons, of which the p orbital along the axis of Vzz holds 0.84 electrons, and the two across it 0.86 each on average. These counts move charge from anions to cations, so they compare only between sites with like neighbours, and to about 0.03 electron. In our tests an imbalance of under 0.2 electron followed the gradient poorly. In a few test crystals an s electron was worth about +3.6 mm/s of shift, and a p electron −0.4."]}, "run_times": {"this_property": ["r²SCAN single point with electric field gradients (12 atoms, 1,014 k-points): 13 s on 16 vCPUs (AMD EPYC).", "r²SCAN single point with electric field gradients (12 atoms, 486 k-points): 33 s on 4 vCPUs (Intel Xeon).", "r²SCAN single point (12 atoms, 486 k-points): 36 s on 4 vCPUs (Intel Xeon).", "Together these used 8.1 vCPU-minutes."]}}